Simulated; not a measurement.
{"formula": "Zn4AsNBr2", "space_group": "I-4", "property": "relaxed structure and formation energy", "method": {"name": "r²SCAN", "program": "dft", "known_error": "On compounds other than oxides and halides in our tests, it missed measured formation enthalpies by 0.06 eV per atom and volumes by 1.6% on average. Its competing phases and elements may have used any of our builds. Put on one zero, their energies agreed within 0.13 meV per atom in nine of ten, but about one magnetic run in fifty ended in another state."}, "notes": ["A learned potential took the relaxation's first steps, and DFT finished it. No distortion of lower symmetry was looked for, except any that an order of spins or orbitals brings, so the crystal may be unstable against one.", "The hull is built from a list of measured and predicted phases of these elements, in the same method. Most of those were relaxed by a learned potential and then loosely by DFT, which in a few left the potential's cell as it was.", "A label such as Br1 counts that element's sites, in the structure's order.", "Our list of phases has no other structure of this formula, so none was compared.", "The gap in r²SCAN is typically 20 to 30% too narrow, by our tests."], "values": {"formation_energy_eV_per_atom": -0.495, "energy_above_hull_meV_per_atom": 29, "cohesive_energy_eV_per_atom": 2.52, "band_gap_eV": 1.67, "gap_is_direct": true, "least_direct_gap_eV": 1.67, "density_g_per_cm3": 4.99, "volume_Å3_per_atom": 21.21, "magnetic_order": "none", "dimensions_of_bonding": 3, "is_polar": false, "nearest_neighbours_Å": {"Zn–N": 1.92, "Zn–As": 2.34, "Zn–Br": 2.73}, "neighbours": {"Zn": "1 N at 1.92 Å, 1 As at 2.34 Å (N–Zn–As 132°) and 2 Br at 2.73 and 2.79 Å [ZnNAsBr₂, with angles of 90 to 132°]", "As": "4 Zn at 2.34 Å", "N": "4 Zn at 1.92 Å", "Br1": "4 Zn at 2.73 Å", "Br2": "4 Zn at 2.79 Å"}, "shortest_distances_of_other_pairs_Å": {"Zn–Zn": 2.97}, "lowest_mixture_of_other_formulas": [{"formula": "Zn2NBr", "space_group": "Pna2_1", "share_of_atoms": 0.5, "formation_energy_eV_per_atom": -0.515, "structure_is_from": "the Materials Project"}, {"formula": "Zn3AsBr3", "space_group": "Pm", "share_of_atoms": 0.292, "formation_energy_eV_per_atom": -0.757, "structure_is_by_analogy": true}, {"formula": "Zn3As2", "space_group": "I4_1/acd", "share_of_atoms": 0.208, "formation_energy_eV_per_atom": -0.221, "structure_is_from": "the Materials Project"}], "energy_above_that_mixture_meV_per_atom": 29}, "structure": {"cell": {"a": 5.612, "c": 10.777}, "sites": [["Zn", "8g", 0.1531, 0.284, 0.1378], ["As", "2a", 0, 0, 0], ["N", "2c", 0, 0.5, 0.25], ["Br", "2b", 0, 0, 0.5], ["Br", "2d", 0, 0.5, 0.75]], "relaxed_in": "r²SCAN", "before_relaxation": {"source": "a calculated one from the Open Quantum Materials Database", "space_group": "I-4", "cell": {"a": 5.67, "c": 10.922}, "sites": [["Zn", "8g", 0.1534, 0.2835, 0.138], ["As", "2a", 0, 0, 0], ["N", "2c", 0, 0.5, 0.25], ["Br", "2b", 0, 0, 0.5], ["Br", "2d", 0, 0.5, 0.75]]}}, "notes_on_the_results": {"notes": ["Through its 1 As, 1 N and 2 Br, Zn shares corners with 12 Zn (Zn–N/As/Br–Zn 101 to 129°).", "The formation energy is relative to hcp Zn, black As (not its usual form), N₂ molecules and solid Br₂.", "No moments survive from a start with parallel spins.", "The band gap is direct, at Γ."]}, "run_times": {"relaxation_and_ground_state": ["The learned potential PET-MAD, first guess at the structure, which DFT may not use (8 atoms): 10 s on 4 vCPUs (AMD EPYC).", "r²SCAN single point, 2 runs (8 atoms): 16 s (4×4×4 k-mesh, spin-polarised) and 17 s (245 k-points) on 4 vCPUs (Intel Xeon).", "r²SCAN relaxation (8 atoms, 4×4×4 k-mesh, 4 steps): 14 s on 4 vCPUs (Intel Xeon).", "r²SCAN single point with band energies, 2 runs (8 atoms, 4×4×4 k-mesh): 14 s (bands at 23 k-points) and 21 s (bands at 80 k-points) on 4 vCPUs (Intel Xeon).", "Together these used 6.1 vCPU-minutes."]}}